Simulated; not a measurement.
{"formula": "SrMnO3", "space_group": "Pm-3m", "property": "surface energy and band edges", "of": {"face": "(2 1 1)", "termination": "half a plane of O, with SrMnO at 0.78 Å beneath it as cut"}, "method": {"name": "r²SCAN+U (U = 1.7 eV on Mn) on a slab, with HSE06 for the band edges that are marked so", "program": "dft", "known_error": "Magnets with a gap are untested, and on ten faces of other crystals ionisation energies were on average 0.8 eV too low in r²SCAN and 0.4 eV off in HSE06, and up to 1.7 and 1.1 too low. No slab in those tests had a U."}, "notes": ["The slab was started in the crystal's magnetic order, and no other was tried at the face.", "The band edges are the crystal's own, and leave out the face's states in the gap.", "The moments are sizes, for each element's outermost atoms, however deep those lie. Each is within a sphere whose radius is about 0.4 of its atom's shortest bond, so a change in that bond at the face changes the value by that alone.", "The cut leaves half of one plane on each side, and a face that ends in a whole plane can have very different values.", "The cut breaks 28.3 Sr–O (2.69 Å) and 11.3 Mn–O (1.90 Å) bonds per nm², for the two new faces together.", "With a U, the d or f electrons at a face may have several states, and no other was sought.", "The slab is bare and stoichiometric. A learned potential (PET-OMat) chose its cut and starting positions, from which r²SCAN+U relaxed it, with its middle held. A reconstruction may have been missed.", "The remaining notes are on the crystal's structure and ground state.", "In our tests on oxides, the gap in r²SCAN with a U missed measured ones by 0.5 eV on average, and was about as often too wide as too narrow.", "r²SCAN+U can choose the wrong magnetic order, or give one to a crystal that really has none."], "caution": "Some of these results are doubtful; see the notes after them.", "structure": {"cell": {"a": 3.798}, "sites": [["Sr", "1a", 0, 0, 0], ["Mn", "1b", 0.5, 0.5, 0.5], ["O", "3c", 0, 0.5, 0.5]], "relaxed_in": "r²SCAN+U (U = 1.7 eV on Mn)", "starting_structure": "a calculated one from the Materials Project", "slab": {"atoms": 110, "thickness_A": 17.1, "surface_cell": {"a": 5.37, "b": 13.16, "gamma": 90.0}}}, "values": {"surface_energy_J_per_m2": 1.32, "ionisation_energy_eV": 5.99, "electron_affinity_eV": 5.16, "ionisation_energy_hse06_eV": 6.79, "electron_affinity_hse06_eV": 4.89, "gap_at_face_eV": 0.37, "filled_surface_states_above_valence_top_eV": 0.46, "tensile_surface_stress_averaged_over_directions_N_per_m": -0.9, "outer_atoms_move_out_from_slab_middle_A": {"O": 0.4}, "moment_within_spheres_of_topmost_atoms_μB": {"Mn": {"least": 1.39, "greatest": 2.28}}, "their_moment_within_spheres_in_the_crystal_μB": {"Mn": 2.51}}, "ground_state": {"method": "r²SCAN+U", "program": "dft", "energy_above_hull_meV_per_atom": 40, "magnetic_order": "antiferromagnetic"}, "notes_on_the_results": {"notes": ["Relaxing moves O atoms by up to 1.4 Å, so the values are of a face that has rearranged, and may no longer end as it was cut.", "The remaining notes are on the crystal's structure and ground state.", "The crystal lies 40 meV per atom above another structure of this formula, one from the Materials Project in space group C222_1."]}, "run_times": {"this_property": ["The learned potential PET-OMat, first guess at the structure, which DFT may not use (10 atoms): 8 s on 4 vCPUs (Intel Xeon).", "The learned potential PET-OMat, screening and relaxations of candidate slabs, 3 runs (at most 96 atoms): from 29 s (1 face) to 3.1 min (7 faces) on 16 vCPUs (AMD EPYC), summing to 4.4 min.", "r²SCAN+U single point, 12 runs (spin-polarised): from 16 s (30 atoms, 36 k-points, cell with vacuum) to 5.5 min (110 atoms, 18 k-points, cell with vacuum) on 16 vCPUs, summing to 20 min.", "r²SCAN+U single point, 3 runs (spin-polarised): from 31 s (10 atoms, 324 k-points) to 58 s (30 atoms, 16 k-points, cell with vacuum) on 4 vCPUs (Intel Xeon), summing to 2.2 min.", "r²SCAN+U relaxation in a fixed cell, 7 runs (spin-polarised, cell with vacuum): from 30 s (30 atoms, 25 k-points, 6 steps) to 9.3 min (110 atoms, 10 k-points, 10 steps) on 16 vCPUs, summing to 18 min.", "HSE06 single point (10 atoms, 4×4×4 k-mesh, spin-polarised): 10 s on 16 vCPUs (AMD EPYC).", "r²SCAN+U single point with band energies, 2 runs (10 atoms, bands at 1 k-point, spin-polarised): 11 s (4×4×4 k-mesh) and 14 s (6×6×6 k-mesh) on 4 vCPUs (Intel Xeon).", "r²SCAN+U single point with band energies, 2 runs (bands at 22 k-points, spin-polarised, cell with vacuum): 3.2 min (60 atoms, 24 k-points) and 7.6 min (110 atoms, 18 k-points) on 16 vCPUs (Intel Xeon).", "HSE06 single point, 3 runs (spin-polarised, cell with vacuum): from 4.5 min (30 atoms, 16 k-points) to 13 min (70 atoms, 6 k-points) on 16 vCPUs (Intel Xeon), summing to 22 min.", "Together these used 20 vCPU-hours.", "These runs were for 3 cuts of its faces together."]}}